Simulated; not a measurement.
{"fragment": "Sc(CH3NC(CH3)NCH2)(Me-amd)", "formula": "ScC8H17N4", "abbreviations": {"Me-amd": "N,N'-dimethylacetamidinate, C4H9N2"}, "face": "ScSi(010)", "about": "Part of a network of reactions for the thermal atomic layer deposition of ScSi on itself. The slab was cut from the crystal at rev-vdW-DF2's lattice (a = 3.975, b = 9.870, c = 3.658 Å), and is 7.6 Å thick, with its lowest 50% of atoms held and Sc and Si outermost. In rev-vdW-DF2 it had the lowest surface energy of 26 endings of 9 low-index faces that aren't polar, each in its smallest cell, at chemical potentials midway between those of the film's equilibria with its two neighbouring solids. In rev-vdW-DF2's tests of this slab with Cl, CO and an adatom, a finer k-mesh than the energies' moved an energy of adsorption by up to 0.01 eV (0.6%), a wider cell (where the site was the same) by 0.007 eV (0.3%), and more held layers by 0.02 eV (1.1%), where the percentages are of those energies' mean size. Its low work function can bring the program's warning of density in the vacuum, but 7.5 Å more vacuum moved the energies of HN(CH₃)₂, CH₃ and Br by at most 0.001 eV (0.1% of their binding).", "method": "Plane-wave PAW DFT. rev-vdW-DF2 made the structures and vibrations, from starts that learned potentials proposed, and r²SCAN+rVV10, optB88-vdW and RPBE are single points on those structures. optB88-vdW is close kin to rev-vdW-DF2, so their agreement shows little, and RPBE has no dispersion, so it binds large fragments too weakly. A star marks what is adsorbed. Each fragment is alone in its cell on a clean face, where a film that grows is crowded and rough. Energies are electronic, with no zero-point energy unless they say so. The slab is Sc44Si44, with its lowest 44 atoms held, in a cell of 1.60 nm² by 27.5 Å, with a dipole correction. Its k-mesh is 2×2 shifted for structures and 2×2 shifted for energies, which are extrapolated from a Gaussian smearing of 0.2 eV. Each energy had a search for lower electronic states. rev-vdW-DF2's also tested for a magnet, and the other methods have spin only where it found one. Free molecules and solids were relaxed in rev-vdW-DF2 too, in cells and meshes of their own, and each method has one cutoff for them and the slab. Atoms count as bonded within 1.22 times the sum of their covalent radii plus 0.1 Å, and hollows of different stacking aren't told apart. Wavenumbers are with the slab held still, so by the reduced mass the stretch of a bond to one of its atoms is too low, by up to about half where that atom is much the lighter.", "search": "The learned potential PET-MAD relaxed 112 starts, which were made by docking it at random sites. It then tried 96 changes to the lowest. Another learned potential relaxed 144 more starts. DFT relaxed 4 of the proposed structures.", "known_errors": ["Against 9 binding energies of H, O and small molecules on Ru, Rh and Ir, derived from measurements, the mean absolute error was 0.33 eV (29% of the mean size) in rev-vdW-DF2, 0.49 (43%) in r²SCAN+rVV10, 0.33 (29%) in optB88-vdW and 0.29 (25%) in RPBE. In rev-vdW-DF2, all of them were too strong. RPBE's error is mostly that of NH₃ and two alkanes, which it binds too weakly or not at all. In rev-vdW-DF2, 7 differences between them of over 0.2 eV (0.61 on average) were 25% off, and 100% had the right sign. So rev-vdW-DF2 missed our pass mark (0.2 eV and 25%, with differences under 50% off and 85% right in sign). Trends between faces are barely tested. No measured case had a halogen, a precursor or a large ligand, or was on Mo or a compound.", "In all 26 whole reactions that were checked against tabulated enthalpies (of metal halides, carbonyls and RuO₄), all four methods put the way from the gaseous precursor to the film too far uphill, by a mean 1.6 to 1.9 eV a molecule (47% to 57% of the mean size). Their spread doesn't show this error, and how it's shared among the steps is unknown.", "A random 75 early fragments were searched again, about three times as hard and from another seed. In rev-vdW-DF2 that found a state over 0.1 eV lower (3% of a mean formation energy) in 6 of them, by at most 0.8 eV. The larger ones among them had had about 50 to 65 starts on PET-MAD, where later ones have 112."], "formation_energy_eV": {"reaction": "Sc(solid) + 8 CH4(g) + 4 NH3(g) → Sc(CH3NC(CH3)NCH2)(Me-amd)* + 13.5 H2(g)", "rev-vdW-DF2": 3.53, "r²SCAN+rVV10": 4.57, "optB88-vdW": 3.04, "RPBE": 7.63, "range": "4.59 eV, 98% of their mean size (1.53 eV without RPBE)", "signs": "agree"}, "in_rev-vdW-DF2": {"bonded": "Sc to 4 Sc and 1 Si; C to 1 Sc; N to 1 Sc (×4)", "bonds_to_the_slab_Å": {"Sc1–Si(s)": [2.61], "Sc1–Sc(s)": [3.25, 3.28, 3.31, 3.36], "C2–Sc(s)": [2.34], "N5–Sc(s)": [2.32], "N11–Sc(s)": [2.26], "N20–Sc(s)": [2.15], "N26–Sc(s)": [2.16]}, "own_bonds_Å": {"Sc1–N5": 2.18, "C2–N5": 1.41, "Sc1–C6": 2.53, "N5–C6": 1.34, "C6–C7": 1.49, "Sc1–N11": 2.28, "C6–N11": 1.38, "N11–C12": 1.47, "Sc1–N20": 2.28, "C16–N20": 1.46, "Sc1–C21": 2.25, "N20–C21": 1.41, "C21–C22": 1.5, "Sc1–N26": 2.28, "C21–N26": 1.41, "N26–C27": 1.47}, "bader_charge_e": -1.23, "bader_charges_e": {"Sc1": 1.55, "C2": 0.06, "N5": -1.34, "C6": 0.84, "C7": 0.01, "N11": -1.23, "C12": 0.31, "C16": 0.31, "N20": -1.23, "C21": 0.51, "C22": 0.03, "N26": -1.22, "C27": 0.3}, "work_function_eV": {"clean": 2.94, "with_it": 2.7}, "d_band_centre_of_the_bonded_atoms_when_clean_eV": 1.38, "largest_move_of_a_slab_atom_Å": 0.2, "wavenumbers_cm-1": "58 62 69 78 92 99 116 125 137 147 155 174 176 180 211 215 231 256 271 273 278 312 323 344 350 360 367 388 436 447 482 490 529 573 603 723 768 775 919 936 983 985 1014 1043 1074 1077 1082 1089 1116 1119 1142 1145 1174 1251 1283 1302 1340 1347 1392 1393 1395 1404 1406 1407 1410 1426 1432 1432 1436 1443 1449 1450 1457 2812 2814 2821 2869 2871 2877 2880 2931 2933 2934 2954 2955 2992 3005 3043 3044 3049", "poses_and_their_eV_above_it_on_the_structures_mesh": [["Sc to 4 Sc and 1 Si; C to 1 Sc; N to 1 Sc (×4)", 0.0], ["Sc to 4 Sc and 1 Si; C to 1 Sc; N to 1 Sc (×4); C to 2 Sc", 0.28], ["Sc to 4 Sc and 1 Si; C to 1 Sc; H to 1 Sc; N to 1 Sc (×3)", 0.35], ["Sc to 4 Sc and 1 Si; C to 1 Sc (×2); N to 1 Sc (×4)", 0.41]], "structure_Å": "Sc1 0.00 0.00 2.07; C2 0.54 3.34 2.45; H3 1.58 3.17 2.73; H4 0.07 4.20 2.95; N5 -0.21 2.15 2.36; C6 -1.43 1.92 2.87; C7 -2.04 2.83 3.89; H8 -1.26 3.31 4.50; H9 -2.59 3.64 3.36; H10 -2.76 2.32 4.54; N11 -2.10 0.83 2.34; C12 -3.20 0.25 3.12; H13 -3.55 -0.66 2.60; H14 -4.06 0.93 3.22; H15 -2.87 -0.06 4.14; C16 -0.76 -3.00 2.98; H17 -1.58 -3.29 2.30; H18 -1.23 -2.39 3.79; H19 -0.37 -3.93 3.44; N20 0.25 -2.26 2.23; C21 1.24 -1.63 3.01; C22 1.71 -2.25 4.29; H23 2.37 -3.12 4.07; H24 0.87 -2.62 4.90; H25 2.27 -1.54 4.91; N26 2.11 -0.84 2.24; C27 3.08 -0.05 3.00; H28 2.61 0.57 3.79; H29 3.59 0.65 2.31; H30 3.86 -0.68 3.47; Si(s) 0.05 0.07 -0.54; Sc(s) -0.22 -2.62 0.16; Sc(s) 0.34 2.76 0.19; Sc(s) -2.58 0.62 0.13; Sc(s) 2.67 -0.52 0.18"}, "run_times": ["a search for a fragment's poses with the learned potential PET-MAD (118 atoms): 1,604 s on 16 vCPUs (Intel Xeon).", "relaxations with a learned potential, and not DFT (118 atoms): 40 s on one shared H100.", "rev-vdW-DF2 relaxation of a slab, 5 runs (88 to 118 atoms): 95 to 946 s each on 16 vCPUs (AMD EPYC, Intel Xeon).", "rev-vdW-DF2 single point on a slab, with a search for lower electronic states, 3 runs (88 to 118 atoms): 34 to 352 s each on 16 vCPUs (AMD EPYC).", "r²SCAN+rVV10 single point on a slab, with a search for lower electronic states, 2 runs (88 to 118 atoms): 173 to 293 s each on 16 vCPUs (AMD EPYC, Intel Xeon).", "optB88-vdW single point on a slab, with a search for lower electronic states, 2 runs (88 to 118 atoms): 49 to 156 s each on 16 vCPUs (AMD EPYC, Intel Xeon).", "RPBE single point on a slab, with a search for lower electronic states, 2 runs (88 to 118 atoms): 48 to 61 s each on 16 vCPUs (Intel Xeon).", "rev-vdW-DF2 force constants of an adsorbate by finite differences in the DFT code, 5 runs (118 atoms): 1,075 to 3,956 s each on 16 vCPUs (AMD EPYC, Intel Xeon)."]}